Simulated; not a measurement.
{"formula": "Sr2Rh", "space_group": "Pnma", "property": "plasma frequency and Fermi velocity", "method": {"name": "r²SCAN", "program": "The DFT code and BoltzTraP2 26.3.1", "known_error": "In our tests on 28 metals, its plasma frequencies missed the measured ones by 13% in the median and were mostly too high, most of all in the magnets Fe and FeSn, at 1.7 and 2.6 times the measured."}, "notes": ["BoltzTraP2 interpolated the bands from 690 irreducible k-points. The sums over the Fermi surface are at 300 K, without spin–orbit coupling. The plasma frequency is Drude's, unscreened. All electrons are taken to have one mean free path λ, which isn't calculated. Correlations that make electrons heavier are left out."], "values": {"plasma_frequency_eV": 2.65, "rms_fermi_velocity_1e5_m_per_s": 3.73, "resistivity_times_mean_free_path_1e-16_ohm_m2": 27.8, "lowest_plasma_frequency_eV": 2.22, "highest_plasma_frequency_eV": 3.16, "resistivity_times_mean_free_path_along_best_axis_1e-16_ohm_m2": 20.0, "resistivity_times_mean_free_path_along_worst_axis_1e-16_ohm_m2": 38.2}, "structure": {"cell": {"a": 7.926, "b": 4.822, "c": 9.439}, "sites": [["Sr", "4c", 0.0227, 0.25, 0.1681], ["Sr", "4c", 0.1496, 0.25, 0.572], ["Rh", "4c", 0.251, 0.25, 0.8889]], "relaxed_in": "r²SCAN", "starting_structure": "a calculated one from the Alexandria database"}, "ground_state": {"method": "r²SCAN", "program": "dft", "energy_above_hull_meV_per_atom": 64, "magnetic_order": "none"}, "notes_on_the_results": {"notes": ["The plasma frequency is 3.16 eV along a, 2.46 along b and 2.22 along c, with a root mean square of 2.65. On their own k-mesh, these sums have 0.58 states per eV and atom at the Fermi level.", "The resistivity times λ is 20.0 × 10⁻¹⁶ Ω m² along a, 31.4 along b and 38.2 along c, with a harmonic mean of 27.8."]}, "run_times": {"this_property": ["r²SCAN single point with band energies, 7 runs (12 atoms, 144 k-points): from 13 s (bands at 52 k-points) to 49 s (bands at 690 k-points) on 16 vCPUs, summing to 3.8 min.", "BoltzTraP2, band interpolation and Boltzmann transport, 4 runs (12 atoms, 4 bands): from 3 s (52 irreducible k-points) to 4 s (690 irreducible k-points) on 4 vCPUs (AMD EPYC), summing to 13 s.", "Together these used 61 vCPU-minutes."]}}